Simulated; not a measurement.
{"formula": "MoRh6Zn", "space_group": "P4/mmm", "property": "plasma frequency and Fermi velocity", "method": {"name": "r²SCAN", "program": "The DFT code and BoltzTraP2 26.3.1", "known_error": "In our tests on 28 metals, its plasma frequencies missed the measured ones by 13% in the median and were mostly too high, most of all in the magnets Fe and FeSn, at 1.7 and 2.6 times the measured."}, "notes": ["BoltzTraP2 interpolated the bands from 1105 irreducible k-points. The sums over the Fermi surface are at 300 K, without spin–orbit coupling. The plasma frequency is Drude's, unscreened. All electrons are taken to have one mean free path λ, which isn't calculated. Correlations that make electrons heavier are left out."], "structure": {"cell": {"a": 3.82, "c": 7.598}, "sites": [["Mo", "1a", 0, 0, 0], ["Rh", "1c", 0.5, 0.5, 0], ["Rh", "1d", 0.5, 0.5, 0.5], ["Rh", "4i", 0, 0.5, 0.2461], ["Zn", "1b", 0, 0, 0.5]], "relaxed_in": "r²SCAN", "starting_structure": "a calculated one from the Alexandria database"}, "values": {"plasma_frequency_eV": 4.88, "rms_fermi_velocity_1e5_m_per_s": 3.97, "resistivity_times_mean_free_path_1e-16_ohm_m2": 9.2, "lowest_plasma_frequency_eV": 4.0, "highest_plasma_frequency_eV": 5.26, "resistivity_times_mean_free_path_along_best_axis_1e-16_ohm_m2": 7.8, "resistivity_times_mean_free_path_along_worst_axis_1e-16_ohm_m2": 14.4}, "ground_state": {"method": "r²SCAN", "program": "dft", "energy_above_hull_meV_per_atom": 18, "magnetic_order": "none"}, "notes_on_the_results": {"notes": ["The plasma frequency is 5.26 eV in the ab plane and 4.00 along c, with a root mean square of 4.88. On their own k-mesh, these sums have 0.80 states per eV and atom at the Fermi level.", "The resistivity times λ is 7.80 × 10⁻¹⁶ Ω m² in the ab plane and 14.4 along c, with a harmonic mean of 9.20."]}, "run_times": {"this_property": ["r²SCAN single point with band energies, 2 runs (8 atoms, 384 k-points): 14 s (bands at 75 k-points) and 17 s (bands at 175 k-points) on 4 vCPUs (AMD EPYC).", "r²SCAN single point with band energies, 5 runs (8 atoms, 384 k-points): from 9 s (bands at 450 k-points) to 15 s (bands at 1,105 k-points) on 16 vCPUs (AMD EPYC), summing to 60 s.", "BoltzTraP2, band interpolation and Boltzmann transport, 4 runs (8 atoms, 10 bands): from 6 s (75 irreducible k-points) to 13 s (1,105 irreducible k-points) on 4 vCPUs (Intel Xeon), summing to 32 s.", "Together these used 20 vCPU-minutes."]}}